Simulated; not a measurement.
{"what": "Decomposition of cyclo[CH2CH2CH2CH2CH2] in the gas", "formula": "C5H10", "about": "The first step by which one uncharged molecule falls into two, in the gas, which competes with atomic layer deposition. Routes of several steps, chains of radicals, reactions between molecules and those on surfaces weren't searched, and any of them can be far faster. The molecule is a precursor, a co-reactant or a possible by-product of a cycle that deposits a conductor, and may never have been made. Formulas show which atoms are joined, and no multiple bonds.", "method": {"program": "The DFT code, in Gaussian basis sets, with all electrons and scalar relativity (X2C), but for the values that are marked as in plane waves.", "search": "The learned potential OrbMol-v2 searched each species' shapes, conformers and spins. It also ranked the breaking of every bond outside a ring, and the usual eliminations, in which an atom or group moves through a ring of up to six to another that then leaves. It sought the saddles of up to six with low products. DFT followed the loss of each ligand from a metal, and what the potential found likeliest of the rest. Retro-ene steps, those that break two bonds of a ring, and most within one alkyl group weren't searched.", "structures": "The lowest few forms of each low spin, and the saddles, were relaxed in PBE0-D3(BJ), which also gave the harmonic vibrations. That used x2c-TZVPPall on C and H, and the energies' basis on other atoms.", "energies": "Single points on those structures, each with a search for lower electronic states, in x2c-TZVPPall (quadruple zeta from K on) with added diffuse functions, and with no counterpoise correction. Open shells are unrestricted, and so is a singlet where that lowers it. Each species has the spin that is lowest in ωB97M-V, which is the main method, and a saddle has the molecule's. ωB97M(2) is a double hybrid, which can fail badly for a partly filled d shell.", "CCSD(T)": "On restricted Hartree–Fock orbitals, in x2c-TZVPPall, plus MP2's change on going to x2c-QZVPPall with added diffuse functions. Hf to Hg instead have cc-pwCVTZ-PP and cc-pwCVQZ-PP, with core potentials. The valence is correlated, with any shells just under it. It isn't extrapolated to a complete basis.", "plane_waves": "Four functionals that are used on metals' surfaces are shown for comparison, and enter no rate. They are PAW single points on the same structures and spins, with 10 Å or more between periodic images, and cutoffs centred on 510 or 570 eV. RPBE has no dispersion, and optB88-vdW is close kin to rev-vdW-DF2, so their agreement shows little.", "thermal_terms": "An ideal gas of rigid rotors with unscaled harmonic vibrations, in one conformer. The entropy of modes under about 100 cm⁻¹ is damped by Grimme's formula. All the methods share these terms, and the spin–orbit shift.", "charges_and_bond_orders": "Intrinsic charges come from the DFT code's own form of intrinsic atomic orbitals, and bond orders are Wiberg–Mayer indices in similar orbitals.", "rates": "A channel with a saddle has transition-state theory's rate, with no tunnelling. One without is a rough ceiling, as no path was calculated: the equilibrium constant, times the rate at which its products would rejoin at every collision of hard spheres 5 Å across. That ceiling and kT/h cap every channel. A barrier to rejoining, a change of spin or the need to line up can make the real rate lower by powers of ten. Each is then slowed to 100 Pa of N2 by Lindemann and Hinshelwood's formula, with strong collisions and harmonic states. They're forward rates alone, and an error of 10 kJ/mol changes one 8-fold at 300 °C. The shared entropies' error can be tenfold too, and isn't in the spread."}, "check_against_measurements": "On 36 measured main-group bond enthalpies (nearly all to H, halogens or alkyls, and none of them to Ga or In), ωB97M-V is off by a mean of 10 kJ/mol (3.1%), and passes the marks that were set beforehand. A check on 9 measured activation energies (of β-hydride elimination from alkyls of B, Al and Ga, and of the decay of SiH4, Si2H6 and GeH4) missed its marks, as only 5 gave a saddle in PBE0. With ωB97M-V added for such saddles, 9 of the same cases give one, and ωB97M-V is off by a mean of 10 kJ/mol (6.3%), and most on Si2H6, whose saddle lies under its products. Its changes between like molecules are 83% off, and too few are clear for a verdict. Against 5 measured rates of silanes' and aluminium alkyls' eliminations at high pressure, the rates were off by a mean factor of 18.1 in ωB97M-V, 19.8 in PBE0-D3(BJ) and 86.0 in r²SCAN-D4. As free-energy barriers, in ωB97M-V, 8 differences between them of over 0.2 eV (0.68 on average) were 29% off, and 100% had the right sign. So ωB97M-V missed our pass mark (tenfold, with differences under 50% off and 85% right in sign). No transition metal's rate was checked, nor the slowing at low pressure.", "searched": {"starts_of_the_molecule": 16, "channels_ranked_by_the_learned_potential": 2, "saddles_sought": 1, "saddles_that_it_found": 1}, "doubts": ["A molecule with a ring or a multiple bond often falls apart fastest by a shift of hydrogen, a retro-ene step or its ring's opening, which the total lacks."], "channels": [{"reaction": "cyclo[CH2CH2CH2CH2CH2] → cyclo[CH2CH2CH2CH2CH] + H", "how": "a covalent bond breaks", "products_less_the_molecule": {"enthalpy_at_298_K_kJ_per_mol": {"ωB97M-V": 399.3, "PBE0-D3(BJ)": 382.6, "r²SCAN-D4": 374.9, "ωB97M(2)": 403.4, "CCSD(T)": 401.6}, "agreement": "They agree on its sign, and span 29 kJ/mol, or 7% of ωB97M-V's.", "the_same_in_plane_waves": {"rev-vdW-DF2": 393.6, "r²SCAN+rVV10": 375.0, "optB88-vdW": 390.3, "RPBE": 370.1}, "PBE0-D3(BJ)_entropy_at_298_K_and_1_bar_J_per_mol_K": 134}, "ceiling_on_the_forward_rate_at_300_°C": {"log10_per_s_in_100_Pa_of_N2": {"ωB97M-V": -18.5, "PBE0-D3(BJ)": -17.0, "r²SCAN-D4": -16.3, "ωB97M(2)": -18.9, "CCSD(T)": -18.7}, "in_ωB97M-V": {"at_high_pressure": {"log10_per_s": -18.5, "Arrhenius_energy_kJ_per_mol": 405, "log10_of_the_prefactor_per_s": 18.3}, "log10_of_the_share_of_10_Pa_of_this_reactant_that_this_step_alone_would_split_at_equilibrium": -12.5}}}, {"reaction": "cyclo[CH2CH2CH2CH2CH2] → cyclo[CH2CH2CH2CHCH] + H2", "how": "H moves from C to H through a ring of 4 atoms, and the bond between that H and C breaks", "products_less_the_molecule": {"enthalpy_at_298_K_kJ_per_mol": {"ωB97M-V": 116.0, "PBE0-D3(BJ)": 125.6, "r²SCAN-D4": 114.6, "ωB97M(2)": 116.8, "CCSD(T)": 111.6}, "agreement": "They agree on its sign, and span 14 kJ/mol, or 12% of ωB97M-V's.", "the_same_in_plane_waves": {"rev-vdW-DF2": 101.0, "r²SCAN+rVV10": 115.7, "optB88-vdW": 98.3, "RPBE": 92.5}, "PBE0-D3(BJ)_entropy_at_298_K_and_1_bar_J_per_mol_K": 135}, "saddle": {"notes": "It's the lowest of 16 tries with the learned potential, refined in PBE0-D3(BJ). Only the potential's own saddle, which lies close by, was followed downhill to both sides.", "over_the_molecule": {"enthalpy_at_298_K_kJ_per_mol": {"ωB97M-V": 483.7, "PBE0-D3(BJ)": 473.7, "r²SCAN-D4": 463.2, "ωB97M(2)": 491.1, "CCSD(T)": 481.0}, "agreement": "They agree on its sign, and span 28 kJ/mol, or 6% of ωB97M-V's.", "the_same_in_plane_waves": {"rev-vdW-DF2": 438.8, "r²SCAN+rVV10": 464.2, "optB88-vdW": 445.0, "RPBE": 439.8}, "PBE0-D3(BJ)_entropy_at_298_K_and_1_bar_J_per_mol_K": 19}, "in_PBE0-D3(BJ)": {"imaginary_wavenumber_cm⁻¹": 1841, "breaking": [{"bond": "C–H", "length_Å": 1.546, "PBE0_order": 0.47}, {"bond": "C–H", "length_Å": 1.567, "PBE0_order": 0.46}], "forming": [{"bond": "H–H", "length_Å": 1.003, "PBE0_order": 0.44}], "atoms_Å": "C 0.000 0.000 0.000; H -0.832 -0.554 0.444; H -0.425 0.888 -0.471; C 1.073 0.388 1.047; H 1.378 1.425 0.903; H 0.685 0.298 2.062; C 2.300 -0.530 0.827; H 3.232 -0.056 1.134; H 2.187 -1.458 1.393; C 2.180 -0.777 -0.656; H 2.207 -1.622 -1.975; H 2.866 -0.217 -1.275; C 0.779 -0.852 -0.983; H 0.326 -1.802 -1.225; H 1.409 -1.154 -2.362"}}, "forward_rate_at_300_°C": {"log10_per_s_in_100_Pa_of_N2": {"ωB97M-V": -29.8, "PBE0-D3(BJ)": -28.9, "r²SCAN-D4": -28.0, "ωB97M(2)": -30.5, "CCSD(T)": -29.6}, "in_ωB97M-V": {"at_high_pressure": {"log10_per_s": -29.8, "Arrhenius_energy_kJ_per_mol": 492, "log10_of_the_prefactor_per_s": 15.0}, "log10_of_the_share_of_10_Pa_of_this_reactant_that_this_step_alone_would_split_at_equilibrium": -0.1}}}], "these_channels_together": {"conditions": "10 Pa of the vapour in 100 Pa of N2. In ωB97M-V at 300 °C the fastest is cyclo[CH2CH2CH2CH2CH2] → cyclo[CH2CH2CH2CH2CH] + H, which has only a ceiling. It's for single molecules, with no oligomer counted.", "fastest_of_them_at_300_°C": "the same in every method", "log10_of_the_ceiling_on_the_forward_rate_per_s": {"100 °C": {"ωB97M-V": -38.2, "PBE0-D3(BJ)": -35.9, "r²SCAN-D4": -34.8, "ωB97M(2)": -38.8, "CCSD(T)": -38.5}, "200 °C": {"ωB97M-V": -26.3, "PBE0-D3(BJ)": -24.5, "r²SCAN-D4": -23.6, "ωB97M(2)": -26.8, "CCSD(T)": -26.6}, "300 °C": {"ωB97M-V": -18.5, "PBE0-D3(BJ)": -17.0, "r²SCAN-D4": -16.3, "ωB97M(2)": -18.9, "CCSD(T)": -18.7}, "400 °C": {"ωB97M-V": -13.0, "PBE0-D3(BJ)": -11.7, "r²SCAN-D4": -11.1, "ωB97M(2)": -13.4, "CCSD(T)": -13.2}}, "spread_across_methods_in_powers_of_ten": {"100 °C": 4.0, "200 °C": 3.1, "300 °C": 2.6, "400 °C": 2.2}, "°C_at_which_the_ceiling_on_the_forward_rate_reaches_0.01_per_s": {"ωB97M-V": 760, "PBE0-D3(BJ)": 720, "r²SCAN-D4": 700, "ωB97M(2)": 770, "CCSD(T)": 765}, "°C_at_which_cyclo[CH2CH2CH2CH2CH2] → cyclo[CH2CH2CH2CH2CH] + H_alone_would_split_1%_of_10_Pa_of_its_reactant_at_equilibrium": {"ωB97M-V": "over 800", "PBE0-D3(BJ)": "over 800", "r²SCAN-D4": "over 800", "ωB97M(2)": "over 800", "CCSD(T)": "over 800"}}, "species": [{"species": "cyclo[CH2CH2CH2CH2CH2]", "spin_in_ωB97M-V": "singlet", "in_PBE0-D3(BJ)": {"bond_lengths_Å": {"C–H": [1.09], "C–C": [1.52, 1.53, 1.54]}, "dipole_moment_D": 0.02, "highest_filled_level_eV": -8.69, "orbital_gap_eV": 8.54, "zero_point_energy_kJ_per_mol": 370.0, "entropy_at_298_K_J_per_mol_K": 285, "atoms_Å": "C 0.000 0.000 0.000; H -0.865 -0.507 0.430; H -0.381 0.891 -0.502; C 1.029 0.379 1.086; H 1.361 1.410 0.942; H 0.618 0.317 2.094; C 2.208 -0.568 0.868; H 3.146 -0.180 1.269; H 2.016 -1.529 1.356; C 2.225 -0.758 -0.643; H 2.835 -1.602 -0.970; H 2.626 0.141 -1.122; C 0.745 -0.923 -0.985; H 0.450 -1.962 -0.821; H 0.523 -0.691 -2.028"}}, {"species": "cyclo[CH2CH2CH2CH2CH]", "spin_in_ωB97M-V": "doublet", "in_PBE0-D3(BJ)": {"bond_lengths_Å": {"C–H": [1.08, 1.09, 1.1], "C–C": [1.49, 1.53]}, "atoms_Å": "C 0.000 0.000 0.000; H -0.799 -0.490 -0.540; C -0.006 0.241 1.469; H 0.162 -0.694 2.025; H -0.955 0.641 1.839; C 1.170 1.203 1.678; H 1.609 1.136 2.675; H 0.828 2.232 1.537; C 2.150 0.832 0.566; H 2.880 1.615 0.359; H 2.703 -0.068 0.849; C 1.245 0.518 -0.632; H 1.045 1.433 -1.210; H 1.698 -0.187 -1.337"}}, {"species": "H", "spin_in_ωB97M-V": "doublet"}, {"species": "cyclo[CH2CH2CH2CHCH]", "spin_in_ωB97M-V": "singlet", "in_PBE0-D3(BJ)": {"bond_lengths_Å": {"C–H": [1.08, 1.09, 1.1], "C–C": [1.33, 1.5, 1.54]}, "atoms_Å": "C 0.000 0.000 0.000; H -0.895 0.193 0.579; C 0.026 -0.608 -1.180; H -0.845 -0.982 -1.705; C 1.427 -0.777 -1.693; H 1.531 -0.515 -2.748; H 1.740 -1.825 -1.603; C 2.243 0.147 -0.773; H 2.381 1.111 -1.267; H 3.235 -0.246 -0.548; C 1.379 0.345 0.484; H 1.449 1.359 0.885; H 1.676 -0.329 1.296"}}, {"species": "H2", "spin_in_ωB97M-V": "singlet", "in_PBE0-D3(BJ)": {"bond_lengths_Å": {"H–H": [0.74]}, "atoms_Å": "H 0.000 0.000 0.000; H -0.017 0.678 -0.309"}}], "relaxed_again_in_plane_waves": {"method": "From the same search, relaxed in rev-vdW-DF2 with the spin held, and with vibrations by finite differences. Its entropy is harmonic, at 1 bar, with softer modes raised to 50 cm⁻¹.", "species": [{"species": "cyclo[CH2CH2CH2CH2CH2]", "in_rev-vdW-DF2": {"spin": "singlet", "entropy_at_298_K_J_per_mol_K": 300, "wavenumbers_cm⁻¹_(imaginary_as_negative)": "-4 268 535 600 748 802 849 870 884 894 941 971 1015 1027 1136 1165 1184 1198 1244 1265 1279 1293 1302 1304 1436 1440 1444 1446 1469 2923 2932 2944 2945 2961 2980 2990 2992 2995 3008"}}]}, "run_times": ["search over shapes, conformers and spins, with the learned potential OrbMol-v2, 4 runs (2 to 15 atoms): 13 to 35 s each on 4 vCPUs (AMD EPYC, Intel Xeon).", "rev-vdW-DF2 relaxations and vibrations in plane waves, in the DFT code (15 atoms): 710 s on 8 vCPUs (AMD EPYC).", "single points in four functionals in plane waves, in the DFT code, 7 runs (1 to 15 atoms): 44 to 134 s each on 8 vCPUs (AMD EPYC).", "PBE0-D3(BJ) relaxations and vibrations, in the DFT code, 5 runs (1 to 15 atoms): 3 to 66 s each on 4 vCPUs (AMD EPYC).", "single points in four functionals, with PBE0's charges and bond orders, in the DFT code, 6 runs (1 to 15 atoms): 4 to 70 s each on 4 vCPUs (AMD EPYC).", "survey of the ways to fall apart, with the learned potential OrbMol-v2 (15 atoms): 20 s on 4 vCPUs (AMD EPYC).", "CCSD(T) in a triple-zeta basis, and MP2 in a quadruple-zeta one, in the DFT code, 4 runs (13 to 15 atoms): 20 to 122 s each on 16 vCPUs (AMD EPYC).", "CCSD(T) in a triple-zeta basis, and MP2 in a quadruple-zeta one, in the DFT code, 2 runs (1 to 2 atoms): 2 to 3 s each on 4 vCPUs (AMD EPYC).", "search for a saddle point, with the learned potential OrbMol-v2 (15 atoms): 150 s on 4 vCPUs (Intel Xeon).", "PBE0-D3(BJ) saddle search and vibrations, in the DFT code (15 atoms): 80 s on 4 vCPUs (AMD EPYC)."]}